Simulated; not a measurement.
{"formula": "HfRhPt4", "space_group": "C2/m", "property": "plasma frequency and Fermi velocity", "method": {"name": "r²SCAN", "program": "The DFT code and BoltzTraP2 26.3.1", "known_error": "In our tests on 28 metals, its plasma frequencies missed the measured ones by 13% in the median and were mostly too high, most of all in the magnets Fe and FeSn, at 1.7 and 2.6 times the measured."}, "notes": ["BoltzTraP2 interpolated the bands from 1810 irreducible k-points. The sums over the Fermi surface are at 300 K, without spin–orbit coupling. The plasma frequency is Drude's, unscreened. All electrons are taken to have one mean free path λ, which isn't calculated. Correlations that make electrons heavier are left out."], "structure": {"cell": {"a": 4.867, "b": 8.483, "c": 4.839, "beta": 109.95}, "sites": [["Hf", "2a", 0, 0, 0], ["Rh", "2d", 0, 0.5, 0.5], ["Pt", "4g", 0, 0.3361, 0], ["Pt", "4h", 0, 0.168, 0.5]], "relaxed_in": "r²SCAN", "starting_structure": "a calculated one from the Alexandria database"}, "values": {"plasma_frequency_eV": 4.54, "rms_fermi_velocity_1e5_m_per_s": 4.05, "resistivity_times_mean_free_path_1e-16_ohm_m2": 10.8, "lowest_plasma_frequency_eV": 3.93, "highest_plasma_frequency_eV": 4.87, "resistivity_times_mean_free_path_along_best_axis_1e-16_ohm_m2": 9.3, "resistivity_times_mean_free_path_along_worst_axis_1e-16_ohm_m2": 14.4}, "ground_state": {"method": "r²SCAN", "program": "dft", "energy_above_hull_meV_per_atom": 80, "magnetic_order": "none"}, "notes_on_the_results": {"notes": ["The plasma frequency is 4.87 eV at 10° from the normal to the bc plane, 4.77 along b and 3.93 at 10° from c, with a root mean square of 4.54. On their own k-mesh, these sums have 0.75 states per eV and atom at the Fermi level.", "The resistivity times λ is 9.30 × 10⁻¹⁶ Ω m² along b, 9.85 at 2° from a and 14.4 at 2° from the normal to the ab plane, with a harmonic mean of 10.8."]}, "run_times": {"this_property": ["r²SCAN single point with band energies, 6 runs (6 atoms, 8×8×8 k-mesh): from 10 s (bands at 320 k-points) to 31 s (bands at 251 k-points) on 16 vCPUs, summing to 86 s.", "BoltzTraP2, band interpolation and Boltzmann transport, 3 runs (6 atoms): from 6 s (5 bands, 251 irreducible k-points) to 19 s (6 bands, 1,810 irreducible k-points) on 4 vCPUs (Intel Xeon), summing to 33 s.", "Together these used 25 vCPU-minutes."]}}